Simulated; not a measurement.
{"formula": "Cu6NiGeS8", "space_group": "F-43m", "property": "band gap", "method": {"name": "HSE06, without phonons or spin–orbit coupling", "program": "dft", "known_error": "In our tests HSE06 and r²SCAN disagreed on which magnets are half-metals, as on Co₂MnSi and Co₂FeSi, and we have no test of one spin's gap against measurement."}, "notes": ["HSE06 exaggerates a metal's splitting of the spins, and can make a half-metal of one that really has no such gap, or no moments.", "The calculation keeps the crystal's symmetry, so it could miss a gap that needs orbitals or charges to order, or atoms to pair.", "The remaining notes are on the crystal's structure and ground state.", "Without a U, r²SCAN can turn an insulating sulfide or selenide with moments into a metal, as r²SCAN did GaV₄S₈ in our tests, though most such metals had no gap in HSE06 either.", "r²SCAN can give a metal moments that are too large, or that the real one lacks, and can choose the wrong order."], "caution": "Some of these results are doubtful; see the notes after them.", "values": {"band_gap_eV": 0.0, "gap_of_one_spin_eV": 0.51, "sizes_of_the_largest_moments_within_atomic_spheres_μB": {"Ni": 1.44, "Cu": 0.16, "S": 0.1}}, "structure": {"cell": {"a": 10.378}, "sites": [["Cu", "24f", 0.2424, 0, 0], ["Ni", "4c", 0.25, 0.25, 0.25], ["Ge", "4d", 0.75, 0.75, 0.75], ["S", "16e", 0.1289, 0.1289, 0.1289], ["S", "16e", 0.6249, 0.6249, 0.6249]], "relaxed_in": "r²SCAN", "starting_structure": "a calculated one, made by putting other elements into a structure from the Materials Project or the Crystallography Open Database and relaxing it with the learned potential PET-OMat"}, "ground_state": {"method": "r²SCAN", "program": "dft", "energy_above_hull_meV_per_atom": 12, "band_gap_eV": 0.0, "magnetic_order": "ferromagnetic", "kind_of_order_is_decided_in_this_method": false}, "notes_on_the_results": {"notes": ["It is a half-metal in HSE06: the minority spin has a gap of 0.51 eV, with the Fermi level about 0.3 eV above the gap's lower edge.", "In r²SCAN it isn't a half-metal.", "HSE06's run for the gap ends with other moments than the ground state's: the net moment per formula unit goes from 0.82 to 0.00 μB.", "The remaining notes are on the crystal's structure and ground state.", "The magnetic order is undecided, since the lowest states are too close to rank with confidence."]}, "run_times": {"this_property": ["HSE06 single point with band energies (16 atoms, 4×4×4 k-mesh, bands at 5 k-points, spin-polarised): 2.5 min on 16 vCPUs (AMD EPYC).", "PBEsol+U single point (16 atoms, 2×2×2 k-mesh, spin-polarised): 9 s on 4 vCPUs (AMD EPYC).", "HSE06 single point (16 atoms, 4×4×4 k-mesh, spin-polarised): 83 s on 16 vCPUs (AMD EPYC).", "Together these used 63 vCPU-minutes."]}}